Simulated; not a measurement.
{"formula": "Ni5CoSe12", "space_group": "C2/m", "property": "magnetic ground state among collinear orders", "method": {"name": "r²SCAN+rVV10", "program": "dft", "known_error": "On metals of V to Ni other than oxides and halides in our tests, it told rightly whether a magnet has a net moment or is an antiferromagnet in 82 of 96, made strong magnets' net moments 14% too large on average, and gave moments to 13 of 22 that have no magnetic order. Its competing phases and elements may have used any of our builds. Put on one zero, their energies agreed within 0.13 meV per atom in nine of ten, but about one magnetic run in fifty ended in another state."}, "structure": {"cell": {"a": 6.101, "b": 10.562, "c": 10.606, "beta": 100.95}, "sites": [["Ni", "2a", 0, 0, 0], ["Ni", "4g", 0, 0.3334, 0], ["Ni", "4h", 0, 0.1667, 0.5], ["Co", "2d", 0, 0.5, 0.5], ["Se", "4i", 0.1298, 0, 0.3838], ["Se", "4i", 0.2946, 0, 0.8819], ["Se", "8j", 0.1278, 0.3341, 0.3838], ["Se", "8j", 0.206, 0.1665, 0.1183]], "relaxed_in": "r²SCAN+rVV10", "starting_structure": "a calculated one from the Alexandria database"}, "values": {"magnetic_order": "none", "kind_of_order_is_decided_in_this_method": true, "net_moment_μB_per_formula_unit": 0.0}, "ground_state": {"method": "r²SCAN+rVV10", "program": "dft", "energy_above_hull_meV_per_atom": 11}, "notes_on_the_results": {"notes": ["No lower state came from starting with parallel or opposed spins."]}}